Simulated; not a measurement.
{"molecule": "CoCp(C2H4)2", "what": "The cross section and rate for the ionisation of (cyclopentadienyl)bis(ethylene)cobalt by electrons, with its polarisability, in the gas", "formula": "C9H13Co", "ligands": {"Cp": "cyclopentadienyl", "C2H4": "ethylene"}, "about": "Each species is calculated as one molecule in vacuum, in its lowest form found. Molecules are chosen to fill series, and some have never been made.", "series": ["The ions of MCp(C2H4)2, in the gas", "The ions of CoCp(C2H4)ₙ, in the gas"], "method": {"structure": "The lowest form found of the neutral, a singlet, from starts that the learned potential OrbMol-v2 proposed. It was relaxed in ωB97X-D3(BJ), in PySCF.", "cross_section": "The binary-encounter-Bethe (BEB) model of Kim and Rudd (Phys. Rev. A 50, 3954), a formula with no fitted constant, on the binding and kinetic energies of Hartree–Fock orbitals from PySCF 2.15.1. Those are in def2-TZVP. The level with the largest share (93%) of the orbital that ωB97X-D3(BJ)'s ion lacks is moved to ωB97M-V's vertical ionisation energy, as is any that lies above that, and the others keep Hartree–Fock's energies, which are often too deep. The rates depend strongly on those levels, so they're rougher than the peak. It's the total over all the ions that a collision gives, but leaves out excitation followed by autoionisation. Orbitals of like energies are listed together. Atoms beyond Ne have that basis uncontracted, and SBKJC core potentials, after Huo and Kim (Chem. Phys. Lett. 319, 576). Ionisation from those cores is left out.", "on_G₀W₀'s_levels": "The same sum, on ωB97X-D3(BJ)'s orbitals in that basis, with their binding energies from PySCF's G₀W₀ (density-fitted, by analytic continuation), and with no level moved. Each estimates a band of the photoelectron spectrum, without spin–orbit coupling, though beyond about 20 eV a real band often breaks up into satellites. Levels that DFT puts deeper than 40 eV only keep DFT's energies, and are marked so. A level's make-up is Löwdin's, in the free atoms' orbitals.", "dipole_and_polarisability": "ωB97M-V without its VV10 term, in PySCF, with all electrons in x2c-TZVPPall and diffuse functions. The polarisability is the electronic part alone, from the dipole in small static fields."}, "checks_against_measurements": ["On 1 measured peak cross section of a transition metal's compound, BEB on Hartree–Fock's levels is off by 0.30 Å² (2.0%), but that is too few to judge. BEB on G₀W₀'s levels is off by 9.7%.", "The rates, and the cross sections away from the peak, aren't checked.", "On 23 measured first photoelectron bands of transition metals' compounds (mostly closed shells), G₀W₀ is off by a mean of 0.25 eV (2.6%) and at most 0.7 eV, which passes the limit of 5% that was set beforehand. Their deeper levels aren't checked.", "On 16 measured polarisabilities (of hydrides, halides, three metallocenes and OsO4), ωB97M-V is off by a mean of 0.31 Å³ (3.6%), which passes the limit of 6% that was set beforehand, as do its trends. It had no case like this one, so this counts as unchecked."], "doubts": ["Some of these results are doubtful; see the notes after them."], "vertical_ionisation_energy_eV": {"ωB97M-V": 6.82, "PBE0-D3(BJ)": 6.73, "r²SCAN-D4": 6.95, "B2GP-PLYP-D3(BJ)": 7.53}, "Hartree–Fock_orbitals_[binding_eV,kinetic_eV,electrons]": [[7.7, 58.0, 2], [9.1, 40.1, 2], [10.2, 36.3, 2], [10.6, 108.5, 2], [11.2, 37.3, 2], [11.7, 165.4, 2], [12.1, 189.7, 2, "moved to the ionisation energy"], [13.2, 41.2, 2], [14.0, 40.2, 2], [14.1, 128.6, 2], [14.3, 40.9, 2], [14.5, 36.3, 2], [14.9, 34.6, 2], [15.1, 72.8, 2], [15.3, 40.0, 2], [15.6, 34.2, 2], [16.2, 41.4, 2], [16.5, 26.6, 2], [17.8, 34.3, 2], [19.5, 36.4, 2], [20.1, 36.7, 4], [21.4, 36.3, 2], [22.0, 33.5, 2], [26.1, 41.8, 4], [27.6, 40.0, 2], [28.2, 37.7, 2], [32.0, 38.4, 2], [79.7, 114.9, 6], [122.9, 60.5, 2], [305.5, 435.9, 18]], "BEB_cross_section_Å²": {"8 eV": 0.135, "10 eV": 0.757, "12 eV": 1.86, "15 eV": 3.9, "20 eV": 8.43, "30 eV": 15.7, "50 eV": 22.3, "70 eV": 24.0, "100 eV": 23.9, "200 eV": 19.7, "500 eV": 12.1, "1000 eV": 7.46}, "its_peak": {"eV": 81, "Å²": 24.2}, "BEB_rate_coefficient_for_Maxwellian_electrons_m³_per_s": {"kT = 2 eV": {"value": 1e-15, "with_the_methods'_highest_and_lowest_ionisation_energies": [9.4e-16, 1.1e-15]}, "kT = 3 eV": {"value": 6.3e-15, "with_the_methods'_highest_and_lowest_ionisation_energies": [5.9e-15, 6.3e-15]}, "kT = 5 eV": {"value": 3.4e-14, "with_the_methods'_highest_and_lowest_ionisation_energies": [3.3e-14, 3.4e-14]}, "kT = 10 eV": {"value": 1.6e-13, "with_the_methods'_highest_and_lowest_ionisation_energies": [1.6e-13, 1.6e-13]}}, "on_G₀W₀'s_levels": {"G₀W₀_levels_[binding_eV,kinetic_eV,electrons,make-up]": [[7.2, 79.7, 2, "69% C 2p, 27% Co 3d"], [7.2, 193.4, 2, "90% Co 3d"], [7.8, 164.9, 2, "79% Co 3d"], [8.2, 172.9, 2, "75% Co 3d"], [9.2, 36.4, 2, "93% C 2p"], [9.3, 90.1, 2, "57% C 2p, 38% Co 3d"], [9.7, 69.6, 2, "70% C 2p, 26% Co 3d"], [10.4, 58.9, 2, "77% C 2p"], [12.0, 33.5, 2, "50% C 2p, 46% H 1s"], [12.8, 30.5, 2, "55% C 2p, 42% H 1s"], [13.2, 36.9, 4, "76% C 2p, 20% H 1s"], [13.6, 32.1, 2, "84% C 2p"], [13.9, 36.6, 4, "69% C 2p, 26% H 1s"], [14.1, 39.7, 2, "67% C 2p, 23% H 1s"], [14.3, 33.4, 2, "69% C 2p, 22% H 1s"], [15.0, 27.2, 2, "67% C 2p, 29% H 1s"], [16.0, 27.1, 2, "66% C 2p, 26% H 1s"], [17.6, 29.1, 2, "55% C 2p, 28% H 1s"], [18.0, 37.0, 4, "47% C 2p, 26% C 2s"], [18.8, 36.4, 2, "34% C 2s, 33% H 1s"], [19.2, 34.1, 2, "36% H 1s, 35% C 2s"], [22.6, 43.1, 4, "55% C 2s, 30% C 2p"], [23.5, 41.1, 2, "64% C 2s, 21% H 1s"], [24.0, 38.3, 2, "62% C 2s, 21% H 1s"], [27.1, 39.1, 2, "62% C 2s, 25% C 2p"], [67.9, 114.4, 6, "99% Co 3p", "DFT's"], [106.0, 60.2, 2, "96% Co 3s", "DFT's"], [279.6, 435.5, 18, "99% C 1s", "DFT's"]], "BEB_cross_section_Å²": {"8 eV": 0.183, "10 eV": 1.05, "12 eV": 2.46, "15 eV": 5.3, "20 eV": 11.0, "30 eV": 19.6, "50 eV": 26.7, "70 eV": 28.4, "100 eV": 28.0, "200 eV": 22.9, "500 eV": 13.9, "1000 eV": 8.57}, "its_peak": {"eV": 78, "Å²": 28.5}, "BEB_rate_coefficient_for_Maxwellian_electrons_m³_per_s": {"kT = 2 eV": 1.4e-15, "kT = 3 eV": 8.3e-15, "kT = 5 eV": 4.4e-14, "kT = 10 eV": 2.1e-13}, "agreement": "Its first level, at 7.17 eV, is 5% above ωB97M-V's vertical ionisation energy. Its peak is 18% above that on Hartree–Fock's levels, and its rate at kT = 3 eV is 32% above theirs."}, "in_ωB97M-V": {"dipole_moment_D": 0.49, "mean_polarisability_Å³": 19.0}, "atoms_in_ωB97X-D3(BJ)_Å": "Co 0.000 0.000 0.000; C 0.509 -1.837 0.877; C -0.235 -2.040 -0.316; C 0.496 -1.483 -1.416; C 1.677 -0.907 -0.903; C 1.673 -1.102 0.516; H 0.225 -2.149 1.881; H -1.201 -2.539 -0.389; H 0.180 -1.485 -2.459; H 2.439 -0.380 -1.476; H 2.441 -0.746 1.203; C -1.552 0.721 -1.063; C -1.980 0.309 0.208; H -1.459 1.783 -1.298; H -1.727 0.081 -1.932; H -2.491 -0.649 0.335; H -2.224 1.049 0.973; C 0.360 1.412 1.388; C 0.816 1.835 0.130; H 1.064 1.024 2.129; H -0.547 1.843 1.817; H 1.881 1.774 -0.115; H 0.269 2.597 -0.430", "notes_on_the_results": {"doubts": ["In the reference determinant of B2GP-PLYP-D3(BJ), CoCp(C2H4)2⁺ at the neutral's structure is a mixture of spins (⟨S²⟩ is 0.90, against 0.75 for a pure doublet), which makes B2GP-PLYP-D3(BJ) less sure."]}, "run_times": ["ωB97X-D3(BJ) relaxations of a neutral species, with its vibrations, and its single points in four functionals and with spin–orbit coupling, and its ions at that structure, its Hartree–Fock orbitals and its dipole in small fields, in PySCF (23 atoms): 938 s on 16 vCPUs (AMD EPYC).", "ωB97X-D3(BJ) single points of a neutral and its cation, with the neutral's Hartree–Fock orbitals and G0W0 levels, in PySCF (23 atoms): 336 s on 16 vCPUs (AMD EPYC)."]}